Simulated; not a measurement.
{"formula": "CaBiCuS3", "space_group": "P2_1/m", "property": "lattice thermal conductivity", "of": {"temperature_K": 300}, "method": {"name": "the phonons' Boltzmann equation with three-phonon, four-phonon and isotope scattering, and wave-like tunnelling between branches, on forces from r²SCAN", "program": "The DFT code, phono3py 4.13 and FourPhonon 1.3, with our own scripts for the force constants", "known_error": "In our tests near 300 K, some in PBEsol, crystals that were too anharmonic for this method or had imaginary modes came out at 0.3 to 4 times the measured value."}, "notes": ["The crystal is taken as perfectly ordered, and any mixing of its elements on one kind of site, as in a solid solution, would usually lower the conductivity, and greatly if their masses differ widely.", "An element's sites are numbered in the order in which the structure lists them.", "Wavevectors q are in the reciprocal axes of the conventional cell.", "The vibrations are calculated without spin–orbit coupling, which can shift them with such heavy atoms.", "The remaining notes are on the crystal's structure and ground state.", "r²SCAN puts Cu's and Ag's filled d levels too high, so such a compound's gap is typically 0.6 to 1.1 eV too narrow, and can close.", "With spin–orbit coupling a gap in r²SCAN is usually too narrow, so it needn't be nearer the real one than the gap without."], "caution": "Some of these results are doubtful; see the notes after them.", "structure": {"cell": {"a": 8.256, "b": 3.881, "c": 8.512, "beta": 101.06}, "sites": [["Ca", "2e", 0.1717, 0.25, 0.2329], ["Bi", "2e", 0.6644, 0.25, 0.1734], ["Cu", "2e", 0.0818, 0.25, 0.5799], ["S", "2e", 0.099, 0.25, 0.8647], ["S", "2e", 0.5873, 0.25, 0.8367], ["S", "2e", 0.789, 0.25, 0.5041]], "relaxed_in": "r²SCAN", "starting_structure": "a calculated one from the Alexandria database"}, "values": {"conductivity_W_per_m_K": null}, "ground_state": {"method": "r²SCAN", "program": "dft", "energy_above_hull_meV_per_atom": 57, "magnetic_order": "none"}, "notes_on_the_results": {"notes": ["The conductivity isn't settled, since at 300 K the calculated widths of its phonons are on average 8.4% of their frequencies, and we trust this perturbation theory only up to 8%. The fitted force constants give no imaginary phonon.", "The solution itself came to 1.28 W/(m K), as a mean over directions. That and the figures below may be far off, and count as no values. In our tests, crystals that were too anharmonic mostly came out at 0.4 to 0.9 times their measured conductivities, but CuI at 4 times. The force constants were fitted to the forces in 118 randomly displaced supercells, with Born charges found by perturbation theory with r²SCAN.", "By direction, the solution came to 1.14 W/(m K) along a, 1.72 along b and 0.96 along c, and its principal values are 0.95, 1.18 and 1.72. The lowest lies 14° from c.", "The heat capacity is 1.76 MJ/(m³ K). In displacements as large as classical thermal motion's, the cubic forces are 23% of the harmonic ones. The strongest bonds set that figure, which says little of a loosely held atom. Over all the modes, most of which carry little heat, the phonons' widths are on average 8.4% of their frequencies. Four-phonon collisions make 10% of the scattering of those that carry the heat.", "Half of the heat is carried by phonons below 34 cm⁻¹, and nine tenths below 129, in a spectrum that reaches 295. Half is carried by free paths of over 17 nm, in modes that hold 0.60% of the heat capacity. Half is carried by phonons that are faster than 2.0 km/s, and half by those that live longer than 7.8 ps. These medians follow whichever modes still carry the heat, so more scattering can raise them.", "By frequency, in steps of 20 cm⁻¹ from zero, the shares of the heat are 18, 43, 19, 6, 3, 1, 2, 3 and 3%, with 4% above 180. By branch, counted from the lowest at each wavevector, the first 6 carry 26, 24, 22, 5, 2 and 2%, and the other 30 together 18%.", "These are the 8 modes with the largest shares of the heat on this mesh of 735 wavevectors, each with its number of equivalent wavevectors, its frequency, speed and lifetime, and their joint share: branch 1 at q = (1/7, 0, 0), ×2, 12 cm⁻¹, 2.2 km/s, 100 ps, 4.0%; branch 3 at q = (0, 1/15, 0), ×2, 27 cm⁻¹, 4.5 km/s, 22 ps, 3.6%; branch 3 at q = (1/7, 0, −1/7), ×2, 31 cm⁻¹, 4.0 km/s, 26 ps, 3.1%; branch 2 at q = (0, 0, 1/7), ×2, 12 cm⁻¹, 2.1 km/s, 85 ps, 3.0%; branch 3 at q = (1/7, 0, 0), ×2, 22 cm⁻¹, 3.7 km/s, 22 ps, 2.4%; branch 2 at q = (1/7, 1/15, 0), ×4, 20 cm⁻¹, 2.3 km/s, 32 ps, 2.3%; branch 3 at q = (0, 1/15, 1/7), ×4, 32 cm⁻¹, 3.8 km/s, 12 ps, 2.2%; branch 1 at q = (1/7, 1/15, 0), ×4, 16 cm⁻¹, 2.0 km/s, 38 ps, 2.0%. The modes nearest Γ also stand for the longer waves that the mesh misses, so their shares, and those of the lowest frequencies, depend on the mesh.", "It would be 9% higher without four-phonon scattering, the same with one isotope of each element, and the same by relaxation times, which treat every collision as resisting the flow. Tunnelling between modes gives 24% of it, or 0.31 W/(m K), which is left out of the shares of the heat above. Our own correction for the longest sound waves, which phono3py's mesh samples poorly, gives 12% of the conductivity. In grains of 100 nm, whose walls scatter every phonon, it is 1.04 W/(m K), or 81% as much. That includes 0.31 W/(m K) of tunnelling, which was calculated again with the walls' scattering added to the modes' widths. Of the heat in those grains, tunnelling aside, half is carried below 40 cm⁻¹ and nine tenths below 151, and the lowest three branches carry 64%. With tunnelling, the conductivity within such a grain is 0.86 W/(m K) along a, 1.48 along b and 0.74 along c. Tunnelling isn't calculated again for the mean values without four-phonon scattering and with one isotope of each element, but is held at 0.31 W/(m K).", "By the fitted force constants, the lowest optical mode at Γ is 46 cm⁻¹, with 79% of its kinetic energy on Bi and 12% on Ca; and the lowest mode of the waves that double the cell, at q = (1/2, 0, 1/2), is 26 cm⁻¹, with 44% of its kinetic energy on Bi, 33% on Cu and 22% on S (13% on S3). Under 40 cm⁻¹ the fit can be off by tens of cm⁻¹, and can hide a weak instability. A mode can be low because its atoms are heavy, so these shares needn't show which atom is held most loosely.", "At 300 K its phonons are strongly damped. Heat then also shifts their frequencies, which is left out, and can change the value by a third or more.", "A separate calculation of its harmonic spectrum, by frozen waves, found no imaginary mode at its own wavevectors."]}, "run_times": {"this_property": ["Drawing of randomly displaced supercells: 1 s on 4 vCPUs (Intel Xeon).", "r²SCAN single point, 92 runs: from 9 s (48 atoms, 6 k-points) to 34 s (60 atoms, 18 k-points) on 16 vCPUs (AMD EPYC), summing to 23 min.", "r²SCAN single point, 30 runs: from 16 s (36 atoms, 2×2×2 k-mesh) to 36 s (48 atoms, 5 k-points) on 4 vCPUs (AMD EPYC), summing to 12 min.", "r²SCAN DFPT permittivity and Born charges with their ground state (12 atoms, 80 k-points, further k-points of its own for the field's response): 44 s on 16 vCPUs (AMD EPYC).", "phono3py and FourPhonon, phonon Boltzmann transport with three-phonon scattering and randomly sampled four-phonon processes, after a fit of force constants to given forces (12 atoms, 735 three-phonon q-points): 6.8 min on 16 vCPUs (AMD EPYC).", "Together these used 8.9 vCPU-hours."]}}